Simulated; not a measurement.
{"formula": "MnInO3", "space_group": "P6_3cm", "property": "piezoelectric response", "method": {"name": "r²SCAN+U (U = 1.7 eV on Mn), from the Berry phases and stresses of strained cells, the Born charges and the vibrations at Γ, at 0 K, with those charges from Berry phases, and with the electronic permittivity in HSE06, in its magnetic order and averaged over that order's domains", "program": "dft", "known_error": "In our tests of r²SCAN on three crystals like wurtzite, d₃₃ was 2 to 20% from the measured one, and a soft crystal's coefficients, or those whose electrons' and atoms' parts largely cancel, can be much further off; none of those tests was on a magnet."}, "notes": ["Perturbation theory here doesn't take r²SCAN with spin, so the electronic permittivity, on which k² and g rest in part, is HSE06's. In our tests HSE06's electronic permittivity was 5% below the measured one in MnO, and 7 to 25% below PBEsol+U's in four oxides.", "The coefficients are the independent ones of one structural domain, in Voigt's notation, with x along a and y in the plane of a and b. e is for a held strain, and d for a free crystal. Both change sign in the inverted crystal.", "The remaining notes are on the crystal's structure and ground state.", "In our tests on oxides, the gap in r²SCAN with a U missed measured ones by 0.5 eV on average, and was about as often too wide as too narrow.", "r²SCAN+U can choose the wrong magnetic order, or give one to a crystal that really has none."], "values": {"largest_longitudinal_e_C_per_m2": 0.56, "largest_longitudinal_d_pC_per_N": 2.8, "largest_shear_d_pC_per_N": 3.5, "size_of_hydrostatic_d_pC_per_N": 0.2, "largest_longitudinal_g_mV_m_per_N": 18.6, "largest_thickness_coupling_k2_percent": 0.6, "largest_shear_thickness_coupling_k2_percent": 0.7, "largest_clamped_film_e31f_C_per_m2": 0.37, "largest_harvesting_figure_GPa": 0.92, "e_C_per_m2": {"e15": 0.14, "e31": 0.14, "e33": -0.56}, "d_pC_per_N": {"d15": 1.4, "d31": 1.3, "d33": -2.8}, "elastic_constants_GPa": {"C11": 245, "C12": 157, "C13": 136, "C33": 322, "C44": 99.0}}, "structure": {"cell": {"a": 5.912, "c": 11.477}, "sites": [["Mn", "6c", 0.3347, 0, 0], ["In", "2a", 0, 0, 0.228], ["In", "4b", "1/3", "2/3", 0.2634], ["O", "2a", 0, 0, 0.026], ["O", "4b", "1/3", "2/3", 0.4831], ["O", "6c", 0.3097, 0, 0.8348], ["O", "6c", 0.3591, 0, 0.1646]], "relaxed_in": "r²SCAN+U (U = 1.7 eV on Mn)", "starting_structure": "a calculated one from the Materials Project"}, "ground_state": {"method": "r²SCAN+U", "program": "dft", "energy_above_hull_meV_per_atom": 0, "magnetic_order": "ferrimagnetic"}, "notes_on_the_results": {"notes": ["The longitudinal e is largest in size along c, at −0.56 C/m². Of that, −0.04 comes from the electrons with the atoms held, and −0.52 from the atoms' shifts, to which the vibration at 202 cm⁻¹ (45% O, 40% In and 15% Mn, by kinetic energy) gives −0.44.", "A plate's most nearly longitudinal thickness vibration has a coupling k² of up to 0.6%, with the plate's normal along c. Along it, the static permittivity with the cell held is 17.0, and the stiffness against stretching is 322 GPa. A shear thickness vibration's k² is up to 0.7%, with the normal along any direction 34° from c. Its motion is along (x, y, z) = (0.85, 0.00, −0.53) if the normal lies between x and z, with an e of 0.29 C/m² in size and a stiffness at zero field of 76.6 GPa. The static permittivity along that normal is 16.5.", "In a film that its substrate holds in the plane, the transverse coefficient e₃₁,f, which is the charge on its faces for a stretch in the plane, is up to 0.37 C/m² in size, with the film's normal along c. With that normal, e₃₁,f is +0.37 C/m² for any stretch in the plane. Of the +0.37, +0.04 comes from the electrons with the atoms held, and +0.33 from the atoms' shifts, to which the vibration at 202 cm⁻¹ (45% O, 40% In and 15% Mn, by kinetic energy) gives +0.32. The harvesting figure e₃₁,f²/ε is up to 0.92 GPa, with the normal along c, where the film's relative permittivity is 17.1.", "In size, the largest longitudinal d is 2.8 pC/N, along c. The largest voltage coefficient g of a plate with electrodes on its faces, which is d over the free crystal's permittivity, both along its normal, is 18.6 mV m/N, along c. The largest shear coefficient of any cut is 3.5 pC/N in size, with the field along any direction 33° from c, and the shear in a plane that contains the field. The hydrostatic coefficient, which is the polarisation that an equal pressure on all sides gives, is 0.2 pC/N in size. For a field along the polar axis, in whichever sense gives the larger result, the least of the three principal strain coefficients is −1.3 pC/N.", "For comparison, the crystal was relaxed again and calculated wholly in PBEsol, with a U of 3.9 eV on Mn. Its volume there is 0.2% larger. Its gap on the k-mesh is then 1.03 eV. That gives a largest longitudinal e of 0.43 C/m² and d of 2.4 pC/N. That relaxation, and any run in PBEsol with phonons or Berry phases, count in this record's times, but not in its values.", "The remaining notes are on the crystal's structure and ground state.", "The crystal's relaxation began in space group P-3c1 with 30 atoms in the primitive cell, and didn't keep that symmetry."]}, "run_times": {"this_property": ["r²SCAN+U finite-difference Γ-point phonons with their ground state (30 atoms, 64 k-points, spin-polarised): 35 min on 16 vCPUs (AMD EPYC).", "r²SCAN+U single point with Berry-phase polarisation, 100 runs (30 atoms, spin-polarised): from 46 s (108 k-points) to 2.5 min (196 k-points) on 16 vCPUs (AMD EPYC), summing to 3.3 h.", "HSE06 single point (30 atoms, 24 k-points, spin-polarised): 37 min on 16 vCPUs (AMD EPYC).", "HSE06 DFPT permittivity and Born charges with their ground state (30 atoms, 24 k-points, further k-points of its own for the field's response, spin-polarised): 19 min on 32 vCPUs (AMD EPYC).", "PBEsol+U single point, 2 runs (30 atoms, 32 k-points, spin-polarised): 35 to 48 s each on 4 vCPUs (AMD EPYC).", "PBEsol+U single point (30 atoms, 120 k-points, spin-polarised): 34 s on 16 vCPUs (AMD EPYC).", "PBEsol+U search for the lowest filling of the orbitals (30 atoms, 9 k-points, spin-polarised, light settings): 21 s on 4 vCPUs (AMD EPYC).", "PBEsol+U relaxation (30 atoms, 32 k-points, spin-polarised, 7 steps): 34 s on 16 vCPUs (AMD EPYC).", "PBEsol+U single point with band energies, 2 runs (30 atoms, 120 k-points, spin-polarised): 49 s (bands at 51 k-points) and 55 s (bands at 15 k-points) on 16 vCPUs.", "PBEsol+U DFPT Γ-point phonons, permittivity and Born charges with their ground state (30 atoms, 81 k-points, further k-points of its own for the field's response, spin-polarised): 8.6 min on 16 vCPUs (AMD EPYC).", "PBEsol+U single point with Berry-phase polarisation, 7 runs (30 atoms, 108 k-points, spin-polarised): 32 to 47 s each on 16 vCPUs (AMD EPYC), summing to 4.4 min.", "Together these used 86 vCPU-hours."]}}